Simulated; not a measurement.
{"formula": "BaMnO(BO3)", "space_group": "Pnma", "property": "electric field gradients and quadrupole couplings", "method": {"name": "r²SCAN+U (U = 1.7 eV on Mn)", "program": "dft", "known_error": "In our tests on 74 crystals, none a known magnet or with a U, 83 quadrupole couplings lay typically 10% from the measured ones, but small ones can be far off, and in four salts with nearly degenerate d orbitals Fe's Mössbauer splittings were mostly 1.6 to 3 times too large."}, "notes": ["The gradients are for atoms at rest. Vzz is the tensor's principal value of largest size. A coupling is the size of eQVzz/h, for the isotope's tabulated quadrupole moment Q (Stone, IAEA, INDC(NDS)-0833, 2021). A site's number counts its element's sites in the structure's order.", "The gradients are those of the magnetic state, whose order, uneven filling of the orbitals or slight distortion can give a site a gradient or an asymmetry that the structure's symmetry forbids. Where it makes a site's atoms differ, the largest is given. An NQR line leaves out the hyperfine field of that order, which would split it.", "The remaining notes are on the crystal's structure and ground state.", "In our tests on oxides, the gap in r²SCAN with a U missed measured ones by 0.5 eV on average, and was about as often too wide as too narrow.", "r²SCAN+U can choose the wrong magnetic order, or give one to a crystal that really has none."], "caution": "Some of these results are doubtful; see the notes after them.", "values": {"sites": {"Ba": {"Vzz_1e21_V_per_m2": 16.9, "asymmetry": 0.82, "isotope": "137Ba", "quadrupole_coupling_size_MHz": 96.4, "highest_NQR_line_MHz": 53.3}, "Mn": {"Vzz_1e21_V_per_m2": -4.71, "asymmetry": 0.84, "isotope": "55Mn", "quadrupole_coupling_size_MHz": 37.6, "highest_NQR_line_MHz": 10.2}, "B": {"Vzz_1e21_V_per_m2": 2.66, "asymmetry": 0.16, "Vzz_axis": "at 89° to its shortest bond (to O)", "isotope": "11B", "quadrupole_coupling_size_MHz": 2.61, "highest_NQR_line_MHz": 1.31}, "O1": {"Vzz_1e21_V_per_m2": -4.86, "asymmetry": 0.89, "isotope": "17O", "quadrupole_coupling_size_MHz": 3.01, "highest_NQR_line_MHz": 0.81}, "O2": {"Vzz_1e21_V_per_m2": -6.66, "asymmetry": 0.6, "isotope": "17O", "quadrupole_coupling_size_MHz": 4.13, "highest_NQR_line_MHz": 1.17}, "O3": {"Vzz_1e21_V_per_m2": 6.11, "asymmetry": 0.97, "isotope": "17O", "quadrupole_coupling_size_MHz": 3.78, "highest_NQR_line_MHz": 1.01}}}, "structure": {"cell": {"a": 6.45, "b": 6.137, "c": 9.028}, "sites": [["Ba", "4c", 0.0111, 0.25, 0.3693], ["Mn", "4a", 0, 0, 0], ["B", "4c", 0.2876, 0.25, 0.7414], ["O", "4c", 0.2477, 0.25, 0.8909], ["O", "4c", 0.406, 0.25, 0.4035], ["O", "8d", 0.1924, 0.5532, 0.1666]], "relaxed_in": "r²SCAN+U (U = 1.7 eV on Mn)", "starting_structure": "a guess, made by putting other elements into another crystal's structure, and relaxing or resizing it with learned potentials"}, "ground_state": {"method": "r²SCAN+U", "program": "dft", "energy_above_hull_meV_per_atom": 0, "magnetic_order": "ferromagnetic", "kind_of_order_is_decided_in_this_method": false}, "notes_on_the_results": {"notes": ["By Löwdin's projections, B's p orbital along the axis of Vzz holds 0.55 electrons, and the two across it 0.64 each on average. These counts move charge from anions to cations, so they compare only between sites with like neighbours, and to about 0.03 electron. In our tests an imbalance of under 0.2 electron followed the gradient poorly.", "Where the asymmetry is near 1, Vzz's sign and axis say little.", "The remaining notes are on the crystal's structure and ground state.", "The magnetic order is undecided, since the lowest states are too close to rank with confidence.", "The gap depends on the order: in r²SCAN+U and on the same k-points, another state, with opposed spins and no net moment, has a gap that is 0.19 eV wider.", "The electrons with a U may settle in several states, and this is the lowest that a search found in this cell."]}, "run_times": {"this_property": ["r²SCAN+U single point with electric field gradients (28 atoms, 96 k-points, spin-polarised): 31 s on 16 vCPUs (AMD EPYC).", "r²SCAN+U single point (28 atoms, 96 k-points, spin-polarised): 52 s on 16 vCPUs (AMD EPYC).", "Together these used 22 vCPU-minutes."]}}